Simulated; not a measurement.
{"formula": "Ti3Te2Se2", "space_group": "C2/m", "property": "magnetocrystalline anisotropy and orbital moments", "method": {"name": "r²SCAN with spin–orbit coupling, in the projected form, by second variation, summed by tetrahedra, without the spins' canting", "program": "dft", "known_error": "On 20 ferromagnetic metals in our tests, given their measured structures and orders, it had the measured easy direction for 16 and the anisotropy constant within a factor of two for 10, but another order can reverse its sign. r²SCAN has no unique form for spins that can tilt. On 60 random magnets with small cells, in the DFT code but with smearing, older PAW data and coarser k-meshes, the spin–orbit part in its multicollinear form, which we trust less, differed from the projected form's by a median of 21%, and had the other sign for 6."}, "notes": ["The anisotropy is for 0 K, and includes the dipolar energy. We haven't tested the orbital moments against measurements.", "The remaining notes are on the crystal's structure and ground state.", "Without a U, r²SCAN can turn an insulating sulfide or selenide with moments into a metal, as r²SCAN did GaV₄S₈ in our tests, though most such metals had no gap in HSE06 either."], "caution": "The crystal's structure or ground state is in some doubt; see the notes after the results.", "structure": {"cell": {"a": 12.697, "b": 3.715, "c": 6.725, "beta": 99.43}, "sites": [["Ti", "2a", 0, 0, 0], ["Ti", "4i", 0.2501, 0, 0.8069], ["Te", "4i", 0.1324, 0, 0.3759], ["Se", "4i", 0.3845, 0, 0.139]], "relaxed_in": "r²SCAN", "starting_structure": "a calculated one from the Alexandria database"}, "values": {"anisotropy_constant_MJ_per_m3": 0.29, "anisotropy_energy_meV_per_magnetic_atom": 0.093, "easy_axis": "b", "hard_axis": "[−0.19 0 1]", "direction_is_clear_of_the_k_point_error": true, "orbital_moments_μB": {"spins along b": {"Ti1": -0.012, "Ti2": -0.007}, "spins along [1 0 0.94]": {"Ti1": -0.023, "Ti2": -0.008}}}, "ground_state": {"method": "r²SCAN", "program": "dft", "energy_above_hull_meV_per_atom": 64, "magnetic_order": "ferrimagnetic"}, "notes_on_the_results": {"notes": ["In the calculated order, spins are parallel out to 3.19 Å, and opposed in all of the Ti1–Ti2 pairs at 3.62 Å and in none of the Ti1–Ti1 pairs at 3.71 Å. An element's sites are numbered as they come in the structure. The real crystal's pattern can be another.", "Spin–orbit coupling is added to the collinear state by second variation. In r²SCAN the spin moments within atomic spheres are Ti1 −0.95, Ti2 0.67 μB.", "The easiest direction is b. Spins along [1 0 0.94] cost 0.093 meV per magnetic atom more, and along [−0.19 0 1], the hardest, 0.164. The barrier between the first two is K = 0.287 MJ/m³, to within about 0.048 from the k-points and how they are summed.", "In meV per magnetic atom, the energy along [1 0 0.94] less that along b is made of +0.082 from spin–orbit coupling in second variation with smearing, +0.006 from removing the smearing and +0.006 from the dipolar fields between the atoms (without a sample's shape). Half the change in each element's spin–orbit energy is Ti −0.005, Te +0.062, Se +0.020. That splits what two elements cause together equally between them, and would add up to the first part if second order were exact.", "Orbital moments are means over a site's atoms, projected on orthogonalised (Löwdin) atomic orbitals, in second variation, and positive where parallel to the atom's spin.", "The dipolar part is summed over the spin density of the run without spin–orbit coupling. It leaves out each atom's field on itself, taking an atom to be all the points that lie nearest to it. With touching spheres as the atoms, it would be +0.005 meV per magnetic atom, in place of +0.006.", "In its projected form, r²SCAN sees the spin density only along the direction that is being tested, so a tilt of the spins away from that direction has no exchange field. Symmetry lets the spins cant when they lie along some of these directions. The projected form leaves out the energy of that canting, which can exceed the whole anisotropy, and reverse its sign.", "The finest k-mesh has 2,160 points. The directions' energies are summed on it by tetrahedra, which have no smearing but converge more slowly with the k-mesh. The density, the spin and orbital moments and the elements' shares have a Gaussian smearing of 0.1 eV. The PAW data and the cutoff, of 495 eV, are the defaults of the DFT code.", "The remaining notes are on the crystal's structure and ground state.", "The crystal lies 64 meV per atom above another structure of this formula, one from the Materials Project in space group C2/m too but with its atoms arranged differently.", "Only some starts reach its moments, and DFT often gives such a metal moments that the real one lacks, so this one's may not be real."]}, "run_times": {"this_property": ["r²SCAN single point (7 atoms, 270 k-points, spin-polarised): 66 s on 4 vCPUs (Intel Xeon).", "NumPy and SciPy, dipolar sum over the spin density: 7 s on 4 vCPUs (Intel Xeon).", "r²SCAN single point with force-theorem magnetic anisotropy, continued from the converged state (7 atoms, 270 k-points, 2,160-point k-mesh for the non-self-consistent bands, spin-polarised): 7.4 min on 4 vCPUs (Intel Xeon).", "Together these used 34 vCPU-minutes."]}}